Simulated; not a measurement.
{"material": "Fm-3m LuS(100) on I4₁/amd YSi₂(001)", "family": "joints between two conductors", "design": {"substrate": "YSi2", "film": "LuS", "fit": 1}, "method": "One abrupt interface between two stoichiometric slabs in vacuum, at 0 K, with the film strained to the substrate. Indices are on the axes of each space group's standard setting. Each crystal was relaxed beforehand in r²SCAN+rVV10 in VASP. The learned potential PET-MAD ranked its faces and endings, and with D3 chose the arrangement, and but for magnetic metals and some other magnets set the film's thinning and inner displacements and each slab's far face, which DFT holds as they are. r²SCAN+rVV10 in our DFT code (PAW, 480 eV, dipole correction) relaxed up to 6 Å on each side of the interface, and the same atoms of each slab alone, for up to three pairs of endings. The values are those of the pair with the highest work of separation less the cost of its two cuts, which is the potential's less what the bare slabs gain in DFT.", "check_against_measurements": {"summary": "The works were compared with published values for 30 pairs. The 6 pairs of solid elements, whose values rest on estimated surface energies, were 0.27 J/m² off (root mean square), but the 24 of a metal on a carbide, nitride or boride, mostly measured as liquid drops and then raised by 28% (the median by which the solid metals' calculated surface energies exceed their liquids' measured surface tensions), were 1.3 J/m² too high on average, and their differences hardly beat predicting none (1.15 against 1.26 J/m²). The work functions of 41 faces, nearly all of elements, were 0.31 eV off, and 0.11 eV too low on average. Works between other compounds, and the distance, are unchecked. About a fifth of the library was added after this comparison: most of its magnets, ordered alloys and semimetals, every crystal of over 24 atoms, and those with Pr, Nd or a noble gas.", "properties": {"work of separation": {"bar": "missed, with an error in a change of 1.18 J/m², against a bar of 0.45 and 1.44 for predicting no change", "least_change_taken_as_resolved": "1.45 J/m²"}, "contact potential": {"bar": "missed, with an error in a change of 0.41 eV, against a bar of 0.30 and 0.82 for predicting no change", "least_change_taken_as_resolved": "0.45 eV"}}}, "known_limit": "Where our DFT code holds a lanthanide's 4f shell in the core, it uses pslibrary's PAW files with an added f projector. That projector was set by agreement with VASP, so a repeat in VASP isn't wholly independent.", "warnings": ["The 4f electrons of Lu are held in the core, as for a trivalent atom, by pslibrary's PAW files with an added f projector that was set by agreement with VASP.", "Nothing tests how far the two crystals would react in time, or whether this interface could be grown. Other faces, endings or oxygen contents can give very different values."], "caution": "Some of these results are doubtful; see the notes after them.", "substrate": {"formula": "YSi2", "space_group": "I4_1/amd", "lattice_lengths_A": [3.953, 3.953, 14.593], "face": "(001)", "cells_in_the_ending": 1, "outer_planes_before_relaxing": "Si, Y at 1.2 Å, Si at 2.4 Å", "on_the_relaxed_bare_face": "each element's outermost atom lies at a depth of 0.0 Å for Si and 1.1 Å for Y", "bare_work_function_eV": 4.52}, "film": {"formula": "LuS", "space_group": "Fm-3m", "lattice_lengths_A": [5.339, 5.339, 5.339], "face": "(100)", "cells_in_the_ending": 1, "outer_planes_before_relaxing": "LuS, LuS at 2.7 Å", "on_the_relaxed_bare_face": "each element's outermost atom lies at a depth of 0.0 Å for S and 0.4 Å for Lu", "note": "The lattice lengths are the unstrained crystal's, and the bare levels the strained film's.", "bare_work_function_eV": 2.45}, "fit": "9 cells of LuS(100) on 8 of YSi₂(001), with [01-1] along [1-10], in 125.0 Å² and 186 atoms; the film is strained by −1.3% and −1.3% in the plane and +0.4% along its normal", "values": {"work_of_separation_J_per_m2": 1.57, "shortest_distance_across_A": 2.72, "contact_potential_eV": -2.06}, "standard_errors": {}, "definitions": {"work_of_separation_J_per_m2": "The energy to part the interface into two relaxed slabs, with the film still strained.", "shortest_distance_across_A": "The shortest distance between an atom of the substrate and one of the film.", "contact_potential_eV": "The film's work function less the substrate's, on the bare faces that join."}, "search": ["the learned potential PET-MAD, with D3's dispersion, relaxed 32 placings, and has a work of separation of 1.52 J/m² for this one", "YSi₂ ends, before relaxing and in one cell of its face, in Si, Y at 1.2 Å, Si at 2.4 Å", "LuS ends, before relaxing and in one cell of its face, in LuS, LuS at 2.7 Å"], "other_endings": [], "bonding": "shortest distance across 2.72 Å (S–Si, the film's atom first); contacts within 1.17 times their covalent radii and 0.7 Å of both atoms' shortest: Lu–Si 18.4 per nm² at 2.76–3.36 Å, Lu–Y 3.2 per nm² at 3.36–3.43 Å", "structure": {"cell_A": [[7.905, 7.905, 0.0], [-7.905, 7.905, 0.0], [0.0, 0.0, 40.32]], "symbols": "Si Y Si Si Y Si Si Y Si Si Y Si Si Y Si Si Y Si Si Y Si Si Y Si Si Y Si Si Y Si Si Y Si Si Y Si Si Y Si Si Y Si Si Y Si Si Y Si Si Y Si Si Y Si Si Y Si Si Y Si Si Y Si Si Y Si Si Y Si Si Y Si Si Y Si Si Y Si Si Y Si Si Y Si Si Y Si Si Y Si Si Y Si Si Y Si Lu S Lu S Lu S Lu S Lu S Lu S Lu S Lu S Lu S Lu S Lu S Lu S Lu S Lu S Lu S Lu S Lu S Lu S Lu S Lu S Lu S Lu S Lu S Lu S Lu S Lu S Lu S Lu S Lu S Lu S Lu S Lu S Lu S Lu S Lu S Lu S Lu S Lu S Lu S Lu S Lu S Lu S Lu S Lu S Lu S", "substrate_atoms": 96, "positions_from_the_learned_potential_A": [[-1.97, 3.95, 6.84], [-3.95, 5.93, 7.93], [-1.97, 3.95, 9.12], [-1.97, 5.93, 10.37], [3.95, 11.86, 11.57], [-1.98, 5.93, 12.68], [-3.95, 5.93, 13.93], [-1.94, 3.94, 15.07], [-3.95, 5.8, 16.25], [3.94, 11.74, 17.98], [-1.94, 5.88, 18.35], [-0.01, 7.88, 19.59], [-1.97, 7.9, 6.84], [-3.95, 9.88, 7.93], [-1.97, 7.9, 9.12], [-1.97, 9.88, 10.37], [-3.95, 7.9, 11.57], [-1.98, 9.88, 12.68], [-3.95, 9.88, 13.93], [-2.02, 7.9, 15.05], [-3.95, 9.92, 16.37], [-3.96, 7.88, 17.48], [-2.03, 9.85, 18.84], [0.28, 11.86, 19.87], [-5.93, 7.9, 6.84], [0.0, 1.97, 7.93], [-5.93, 7.9, 9.12], [-5.93, 9.88, 10.37], [-0.0, 15.81, 11.57], [1.98, 1.98, 12.68], [0.0, 1.98, 13.93], [-5.89, 7.9, 15.04], [0.15, 2.0, 16.24], [-7.87, 7.87, 17.33], [-5.89, 9.85, 18.85], [-3.96, 11.84, 20.16], [1.98, 3.95, 6.84], [0.0, 5.93, 7.93], [1.98, 3.95, 9.12], [1.98, 5.93, 10.37], [-0.0, 3.95, 11.57], [1.98, 5.93, 12.68], [0.0, 5.93, 13.93], [2.05, 3.95, 15.08], [0.11, 5.85, 16.24], [0.15, 3.93, 17.54], [2.0, 5.91, 18.81], [3.95, 8.12, 19.84], [1.98, 7.9, 6.84], [0.0, 9.88, 7.93], [1.98, 7.9, 9.12], [1.98, 9.88, 10.37], [-0.0, 7.9, 11.57], [1.98, 9.88, 12.68], [0.0, 9.88, 13.93], [2.0, 7.91, 15.06], [-0.15, 9.91, 16.24], [-0.05, 7.87, 17.32], [1.85, 9.83, 18.32], [3.95, 10.54, 20.13], [1.98, 11.85, 6.84], [0.0, 13.83, 7.93], [1.98, 11.85, 9.12], [-5.93, 5.93, 10.37], [-0.0, 11.86, 11.57], [-5.93, 5.93, 12.68], [0.0, 13.83, 13.93], [1.94, 11.85, 15.07], [-0.11, 13.76, 16.25], [-0.16, 11.83, 17.55], [1.93, 13.78, 18.35], [-3.95, 7.5, 19.85], [-1.97, 11.85, 6.84], [3.96, 5.93, 7.93], [-1.97, 11.85, 9.12], [-1.97, 13.83, 10.37], [-3.95, 11.86, 11.57], [5.93, 5.93, 12.68], [3.95, 5.93, 13.93], [-2.05, 11.86, 15.08], [3.95, 5.87, 16.36], [-3.96, 11.84, 17.7], [5.9, 5.91, 18.8], [-0.01, 15.78, 19.59], [5.93, 7.9, 6.84], [3.96, 9.88, 7.93], [5.93, 7.9, 9.12], [-1.97, 1.97, 10.37], [3.95, 7.9, 11.57], [-1.98, 1.98, 12.68], [3.95, 9.88, 13.93], [5.9, 7.91, 15.06], [3.95, 9.99, 16.29], [3.95, 7.9, 17.48], [-1.86, 1.92, 18.31], [-0.28, 3.96, 19.86], [-1.33, 11.81, 33.14], [1.31, 11.81, 33.48], [1.3, 11.81, 30.64], [-1.33, 11.81, 30.57], [-1.33, 11.82, 27.94], [1.3, 11.82, 27.94], [1.3, 11.81, 25.3], [-1.33, 11.82, 25.14], [-1.37, 11.83, 22.15], [1.3, 11.83, 22.65], [1.3, 14.45, 33.14], [-3.96, 6.54, 33.48], [-3.97, 6.54, 30.64], [1.3, 14.45, 30.57], [1.3, 14.45, 27.94], [-3.97, 6.54, 27.94], [-3.97, 6.55, 25.29], [1.3, 14.46, 25.19], [1.3, 14.46, 21.67], [-3.97, 6.52, 22.63], [-3.97, 9.18, 33.14], [-1.33, 9.18, 33.48], [-1.33, 9.18, 30.64], [-3.97, 9.18, 30.57], [-3.97, 9.18, 27.94], [-1.33, 9.18, 27.94], [-1.33, 9.18, 25.24], [-3.97, 9.17, 25.14], [-3.97, 9.21, 22.13], [-1.29, 9.16, 22.51], [1.3, 9.18, 33.14], [3.94, 9.18, 33.48], [3.94, 9.18, 30.64], [1.3, 9.18, 30.57], [1.3, 9.18, 27.94], [3.94, 9.18, 27.94], [3.94, 9.17, 25.34], [1.3, 9.18, 25.21], [1.43, 9.27, 21.57], [3.94, 9.1, 22.76], [3.94, 11.81, 33.14], [-1.33, 3.91, 33.48], [-1.33, 3.91, 30.64], [3.94, 11.81, 30.57], [3.94, 11.82, 27.94], [-1.33, 3.91, 27.94], [-1.32, 3.91, 25.3], [3.94, 11.81, 25.26], [3.94, 11.79, 22.58], [-1.33, 3.92, 22.65], [-1.33, 6.54, 33.14], [1.31, 6.54, 33.48], [1.3, 6.54, 30.64], [-1.33, 6.54, 30.57], [-1.33, 6.54, 27.94], [1.3, 6.54, 27.94], [1.3, 6.55, 25.25], [-1.33, 6.55, 25.2], [-1.33, 6.55, 21.66], [1.28, 6.59, 22.53], [3.94, 6.54, 33.14], [-1.33, 14.45, 33.48], [-1.33, 14.45, 30.64], [3.94, 6.54, 30.57], [3.94, 6.54, 27.94], [-1.33, 14.45, 27.94], [-1.33, 14.46, 25.25], [3.94, 6.53, 25.16], [3.94, 6.49, 22.14], [6.59, 6.59, 22.53], [6.58, 9.18, 33.14], [-6.6, 9.18, 33.48], [-6.6, 9.18, 30.64], [6.57, 9.18, 30.57], [6.58, 9.18, 27.94], [-6.6, 9.18, 27.94], [-6.61, 9.18, 25.24], [6.58, 9.18, 25.21], [6.45, 9.26, 21.57], [-6.64, 9.16, 22.51], [1.3, 3.91, 33.14], [-3.96, 11.81, 33.48], [-3.97, 11.81, 30.64], [1.3, 3.91, 30.57], [1.3, 3.91, 27.94], [-3.97, 11.82, 27.94], [-3.97, 11.81, 25.36], [1.3, 3.91, 25.14], [1.34, 3.92, 22.15], [-3.97, 11.8, 22.78]], "relaxed_positions_A": [[-1.97, 3.95, 6.84], [-3.95, 5.93, 7.93], [-1.97, 3.95, 9.12], [-1.97, 5.93, 10.37], [3.95, 11.86, 11.57], [-1.98, 5.93, 12.68], [-3.95, 5.93, 13.93], [-1.91, 3.95, 15.09], [-3.96, 5.77, 16.27], [3.95, 11.76, 18.04], [-1.93, 5.89, 18.35], [-0.0, 7.89, 19.62], [-1.97, 7.9, 6.84], [-3.95, 9.88, 7.93], [-1.97, 7.9, 9.12], [-1.97, 9.88, 10.37], [-3.95, 7.9, 11.57], [-1.98, 9.88, 12.68], [-3.95, 9.88, 13.93], [-2.0, 7.9, 15.07], [-3.96, 9.92, 16.38], [-3.96, 7.86, 17.49], [-2.01, 9.85, 18.7], [0.26, 11.87, 19.88], [-5.93, 7.9, 6.84], [0.0, 1.97, 7.93], [-5.93, 7.9, 9.12], [-5.93, 9.88, 10.37], [0.0, 15.81, 11.57], [1.98, 1.98, 12.68], [0.0, 1.98, 13.93], [-5.91, 7.89, 15.07], [0.13, 2.01, 16.25], [-7.88, 7.88, 17.35], [-5.91, 9.84, 18.7], [-3.96, 11.83, 20.14], [1.98, 3.95, 6.84], [0.0, 5.93, 7.93], [1.98, 3.95, 9.12], [1.98, 5.93, 10.37], [0.0, 3.95, 11.57], [1.98, 5.93, 12.68], [0.0, 5.93, 13.93], [2.06, 3.95, 15.14], [0.1, 5.86, 16.25], [0.11, 3.93, 17.55], [1.97, 5.92, 18.69], [3.95, 8.13, 19.84], [1.98, 7.9, 6.84], [0.0, 9.88, 7.93], [1.98, 7.9, 9.12], [1.98, 9.88, 10.37], [0.0, 7.9, 11.57], [1.98, 9.88, 12.68], [0.0, 9.88, 13.93], [1.99, 7.91, 15.07], [-0.13, 9.92, 16.25], [-0.03, 7.88, 17.35], [1.86, 9.85, 18.33], [3.95, 10.55, 20.2], [1.98, 11.85, 6.84], [0.0, 13.83, 7.93], [1.98, 11.85, 9.12], [-5.93, 5.93, 10.37], [0.0, 11.86, 11.57], [-5.93, 5.93, 12.68], [0.0, 13.83, 13.93], [1.91, 11.86, 15.1], [-0.11, 13.76, 16.25], [-0.12, 11.84, 17.55], [1.92, 13.8, 18.36], [-3.96, 7.51, 19.85], [-1.97, 11.85, 6.84], [3.96, 5.93, 7.93], [-1.97, 11.85, 9.12], [-1.97, 13.83, 10.37], [-3.95, 11.86, 11.57], [5.93, 5.93, 12.68], [3.95, 5.93, 13.93], [-2.06, 11.86, 15.14], [3.95, 5.88, 16.38], [-3.96, 11.85, 17.71], [5.93, 5.92, 18.69], [-0.01, 15.8, 19.63], [5.93, 7.9, 6.84], [3.96, 9.88, 7.93], [5.93, 7.9, 9.12], [-1.97, 1.97, 10.37], [3.95, 7.9, 11.57], [-1.98, 1.98, 12.68], [3.95, 9.88, 13.93], [5.91, 7.91, 15.07], [3.95, 10.03, 16.3], [3.95, 7.92, 17.48], [-1.86, 1.94, 18.33], [-0.28, 3.97, 19.88], [-1.33, 11.79, 33.21], [1.31, 11.8, 33.55], [1.3, 11.8, 30.72], [-1.33, 11.8, 30.64], [-1.33, 11.8, 28.01], [1.31, 11.8, 28.01], [1.32, 11.8, 25.36], [-1.33, 11.8, 25.23], [-1.38, 11.81, 22.13], [1.3, 11.82, 22.72], [1.31, 14.43, 33.21], [-3.96, 6.53, 33.55], [-3.97, 6.52, 30.72], [1.3, 14.43, 30.64], [1.31, 14.43, 28.01], [-3.96, 6.53, 28.01], [-3.96, 6.51, 25.35], [1.3, 14.44, 25.29], [1.31, 14.42, 21.68], [-3.96, 6.52, 22.7], [-3.96, 9.16, 33.21], [-1.33, 9.16, 33.55], [-1.33, 9.16, 30.72], [-3.97, 9.16, 30.64], [-3.96, 9.16, 28.01], [-1.33, 9.16, 28.01], [-1.33, 9.17, 25.3], [-3.96, 9.16, 25.23], [-3.96, 9.21, 22.12], [-1.28, 9.14, 22.59], [1.31, 9.16, 33.21], [3.94, 9.16, 33.55], [3.94, 9.16, 30.72], [1.3, 9.16, 30.64], [1.31, 9.16, 28.01], [3.94, 9.16, 28.01], [3.94, 9.18, 25.4], [1.3, 9.16, 25.3], [1.45, 9.26, 21.62], [3.94, 9.04, 22.83], [3.94, 11.79, 33.21], [-1.33, 3.89, 33.55], [-1.33, 3.89, 30.72], [3.94, 11.8, 30.64], [3.94, 11.8, 28.01], [-1.33, 3.89, 28.01], [-1.34, 3.9, 25.36], [3.94, 11.8, 25.35], [3.94, 11.74, 22.68], [-1.32, 3.92, 22.72], [-1.33, 6.52, 33.21], [1.31, 6.53, 33.55], [1.3, 6.52, 30.72], [-1.33, 6.53, 30.64], [-1.33, 6.53, 28.01], [1.31, 6.53, 28.01], [1.31, 6.53, 25.3], [-1.33, 6.54, 25.29], [-1.34, 6.51, 21.67], [1.29, 6.58, 22.6], [3.94, 6.52, 33.21], [-1.33, 14.43, 33.55], [-1.33, 14.43, 30.72], [3.94, 6.53, 30.64], [3.94, 6.53, 28.01], [-1.33, 14.43, 28.01], [-1.33, 14.43, 25.3], [3.94, 6.52, 25.27], [3.94, 6.45, 22.1], [6.6, 6.58, 22.6], [6.58, 9.16, 33.21], [-6.6, 9.16, 33.55], [-6.6, 9.16, 30.72], [6.57, 9.16, 30.64], [6.58, 9.16, 28.01], [-6.6, 9.16, 28.01], [-6.6, 9.17, 25.3], [6.58, 9.16, 25.3], [6.44, 9.26, 21.62], [-6.64, 9.14, 22.59], [1.31, 3.89, 33.21], [-3.96, 11.8, 33.55], [-3.97, 11.8, 30.72], [1.3, 3.89, 30.64], [1.31, 3.89, 28.01], [-3.96, 11.8, 28.01], [-3.96, 11.78, 25.44], [1.31, 3.9, 25.23], [1.36, 3.9, 22.13], [-3.96, 11.79, 22.87]], "largest_force_eV_per_A": 0.037}, "notes_on_the_results": {"warnings": ["The joined cell has rearranged, moving an atom of Si in YSi₂ by 1.3 Å, and another search could end elsewhere."]}, "run_times": ["structure search with the learned potential PET-MAD and D3 (186 atoms): 260 s on 16 vCPUs (AMD EPYC).", "r²SCAN+rVV10 relaxation of a slab in our DFT code, 2 runs (90 to 186 atoms): 380 to 2,341 s each on 16 vCPUs (AMD EPYC).", "r²SCAN+rVV10 single point of a slab in our DFT code (186 atoms): 876 s on 60 vCPUs (Intel Xeon).", "r²SCAN+rVV10 relaxation of a slab in our DFT code (96 atoms): 73 s on 16 vCPUs (AMD EPYC).", "r²SCAN+rVV10 single point of a slab in our DFT code (96 atoms): 63 s on 16 vCPUs (AMD EPYC).", "r²SCAN+rVV10 single point of a slab in our DFT code (90 atoms): 313 s on 16 vCPUs (AMD EPYC)."]}